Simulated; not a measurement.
{"formula": "La4Ir3", "space_group": "I-43d", "property": "relaxed structure and formation energy", "method": {"name": "r²SCAN", "program": "our DFT code", "known_error": "On alloys and other crystals with few anions or none in our tests, it missed measured formation enthalpies by 0.05 eV per atom and volumes by 1.5% on average. Its competing phases and elements may have used any of our builds. Put on one zero, their energies agreed within 0.13 meV per atom in nine of ten, but about one magnetic run in fifty ended in another state."}, "notes": ["A learned potential took the relaxation's first steps, and DFT finished it. No distortion of lower symmetry was looked for, except any that an order of spins or orbitals brings, so the crystal may be unstable against one.", "The values with spin–orbit coupling rest on a further run, with no atom moved. All the others leave it out. In our tests on six compounds, our DFT code and VASP differed by 0.01 eV per atom on average in the coupling's effect on the formation energy.", "The hull is built from a list of measured and predicted phases of these elements, in the same method. Most of those were relaxed by a learned potential and then loosely by DFT, which in a few left the potential's cell as it was.", "In our tests the cohesive energies of 22 transition metals missed by 0.4 eV per atom on average, and a compound carries its elements' errors in proportion.", "The states at the Fermi level are averaged over about 0.1 eV.", "The formation energy is relative to double hcp La and fcc Ir.", "Our list of phases has no other structure of this formula, so none was compared."], "values": {"formation_energy_eV_per_atom": -0.76, "energy_above_hull_meV_per_atom": 0, "cohesive_energy_eV_per_atom": 6.06, "band_gap_eV": 0.0, "states_at_fermi_level_per_eV_per_atom": 0.67, "unenhanced_sommerfeld_coefficient_mJ_per_K2_per_mol_of_atoms": 1.58, "density_g_per_cm3": 10.36, "volume_Å3_per_atom": 25.92, "magnetic_order": "none", "formation_energy_with_spin_orbit_eV_per_atom": -0.717, "band_gap_with_spin_orbit_eV": 0.0, "states_at_fermi_level_with_spin_orbit_per_eV_per_atom": 0.61, "dimensions_of_bonding": 3, "is_polar": false, "nearest_neighbours_Å": {"La–Ir": 2.87}, "neighbours": {"La": "6 Ir (3 at 2.87 and 3 at 3.38 Å) and 5 La (3 at 3.61 and 2 at 3.89 Å)", "Ir": "8 La (4 at 2.87 and 4 at 3.38 Å)"}, "lowest_mixture_of_other_formulas": [{"formula": "La5Ir3", "space_group": "P4/ncc", "share_of_atoms": 0.571, "formation_energy_eV_per_atom": -0.729, "structure_is_from": "the Materials Project"}, {"formula": "LaIr", "space_group": "P6_3/mmc", "share_of_atoms": 0.429, "formation_energy_eV_per_atom": -0.8, "structure_is_from": "Alexandria"}], "energy_above_that_mixture_meV_per_atom": -1}, "structure": {"cell": {"a": 8.986}, "sites": [["La", "16c", 0.0573, 0.0573, 0.0573], ["Ir", "12a", 0.375, 0, 0.25]], "relaxed_in": "r²SCAN", "before_relaxation": {"source": "a guess, made by putting other elements into another crystal's structure, and relaxing or resizing it with learned potentials", "space_group": "I-43d", "cell": {"a": 8.903}, "sites": [["La", "16c", 0.0603, 0.0603, 0.0603], ["Ir", "12a", 0.375, 0, 0.25]]}}, "notes_on_the_results": {"notes": ["The relaxed crystal is itself among the listed phases, one built by analogy with a form of La₄Rh₃.", "No lower state came from starting with parallel spins."]}, "run_times": {"relaxation_and_ground_state": ["The learned potential PET-MAD, first guess at the structure, which DFT may not use (14 atoms): 14 s on 4 vCPUs (AMD EPYC).", "Our DFT code, r²SCAN single point, 5 runs (14 atoms): from 17 s (5×5×5 k-mesh, light settings) to 34 s (7×7×7 k-mesh) on 4 vCPUs (AMD EPYC), summing to 2.1 min.", "Our DFT code, r²SCAN relaxation (14 atoms, 5×5×5 k-mesh, 4 steps): 13 s on 16 vCPUs (AMD EPYC).", "Our DFT code, r²SCAN single point with band energies (14 atoms, 5×5×5 k-mesh, bands at 47 k-points): 18 s on 16 vCPUs (AMD EPYC).", "Our DFT code, r²SCAN single point with density of states (14 atoms, 4×4×4 k-mesh, 8×8×8 k-mesh for the density of states): 29 s on 4 vCPUs (AMD EPYC).", "Our DFT code, r²SCAN+SOC single point with density of states (14 atoms, 4×4×4 k-mesh, 8×8×8 k-mesh for the density of states): 35 s on 16 vCPUs (AMD EPYC).", "Together these used 29 vCPU-minutes."]}}